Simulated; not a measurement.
{"formula": "C8H6S2", "space_group": "P2_1/c", "property": "refractive index and optical absorption", "method": {"name": "r²SCAN+rVV10 by independent particles, moved to HSE06's gap, without excitons, local fields, phonons or spin–orbit coupling", "program": "dft", "known_error": "In our tests on three crystals of molecules or rare-gas atoms the refractive index was 6 to 9% too high, partly because their relaxed cells are denser than the measured ones."}, "notes": ["Local fields, which are strong in a molecule or a molecular ion, would lower the index most along its bonds, and can halve the birefringence.", "The onsets rest on HSE06's gap, which is too narrow in such crystals, and leave out excitons, which lower a real edge and so take back much of that error, or reverse it. In our two tests, that gap lay 0.3 and 0.4 eV above the measured edge of absorption.", "Coordinates of k are in the reciprocal axes of the conventional cell.", "The remaining notes are on the crystal's structure and ground state.", "In a crystal of molecules, the gap in r²SCAN+rVV10 was typically 35 to 45% narrower than by G₀W₀ in our tests."], "values": {"refractive_index_at_long_wavelengths": 1.96, "electronic_permittivity": 3.84, "refractive_index_at_589_nm": 2.07, "refractive_index_at_589_nm_by_polarisation": {"at 36° from a": 1.73, "along b": 2.0, "at 52° from c": 2.43}, "birefringence_at_long_wavelengths": 0.521, "birefringence_at_589_nm": 0.696, "abbe_number": 9.6, "onset_of_direct_absorption_at_1_per_μm_eV": 3.39, "onset_above_band_gap_eV": 0.17, "onset_of_direct_absorption_at_10_per_μm_eV": 3.44, "direct_absorption_at_589_nm_per_μm": 0, "efficiency_of_an_ideal_solar_cell_0.5_μm_thick_by_direct_absorption_percent": 1.7}, "structure": {"cell": {"a": 7.493, "b": 5.697, "c": 8.933, "beta": 105.48}, "sites": [["C", "4e", 0.0743, 0.0196, 0.0687], ["C", "4e", 0.1008, 0.2052, 0.1713], ["C", "4e", 0.2627, 0.1823, 0.2955], ["C", "4e", 0.3592, 0.5191, 0.7863], ["H", "4e", 0.0068, 0.147, 0.6574], ["H", "4e", 0.3066, 0.1891, 0.8873], ["H", "4e", 0.4869, 0.5819, 0.8633], ["S", "4e", 0.2527, 0.6817, 0.626]], "relaxed_in": "r²SCAN+rVV10", "starting_structure": "a measured one from the Crystallography Open Database"}, "ground_state": {"method": "r²SCAN+rVV10", "program": "dft", "energy_above_hull_meV_per_atom": 193, "magnetic_order": "none"}, "notes_on_the_results": {"notes": ["Every transition is moved up by 0.65 eV, which makes the least direct gap 3.37 eV, as in HSE06. The band gap in HSE06 is 3.21 eV, and without phonons nothing is absorbed between the two.", "The transition across r²SCAN+rVV10's least direct gap, at a point near k = (0.41, 0.39, 0.02), is weak: its Kane energy 2|p|²/m is 0.02 eV, as a mean over polarisations. The first transition at that point whose mean Kane energy is 1 eV or more lies 0.10 eV higher. But absorption is strong just above that gap, so the transition across the least direct gap doesn't describe the edge.", "Some polarisation reaches 1 per μm at 3.38 eV, and at 4.50 eV all of them do, a spread of 1.12 eV. The first polarisation lies at 47° from c and the last at 35° from c, 12° apart. In between, the strongest absorption falls back to 0.57 per μm, at 4.34 eV.", "Up to 10 eV, the mean ε₂, smoothed by 0.1 eV, has 5 peaks, of which the lowest in energy and the most prominent are 6.6 at 3.7 eV, 3.1 at 4.8 eV, 3.3 at 6.1 eV and 2.2 at 8.0 eV."]}, "run_times": {"this_property": ["HSE06 single point with band energies (32 atoms, 24 k-points, bands at 7 k-points): 22 s on 16 vCPUs (AMD EPYC).", "r²SCAN+rVV10 single point with independent-particle optics (32 atoms, 48 k-points, 135 bands, k·p interpolation between the k-points): 21 s on 16 vCPUs (AMD EPYC).", "r²SCAN+rVV10 single point with independent-particle optics (32 atoms, 48 k-points, 1 k-point for the optics, 47 empty bands): 13 s on 16 vCPUs (AMD EPYC).", "Together these used 15 vCPU-minutes."]}}